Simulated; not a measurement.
{"formula": "Ac2BiI2", "space_group": "R-3m", "property": "relaxed structure and formation energy", "method": {"name": "r²SCAN+rVV10", "program": "our DFT code", "known_error": "On layered crystals in our tests, it missed measured formation enthalpies by 0.08 eV per atom and volumes by 1.9% on average."}, "notes": ["The values with spin–orbit coupling rest on a further run, with no atom moved. All the others leave it out. In our tests on six compounds, our DFT code and VASP differed by 0.01 eV per atom on average in the coupling's effect on the formation energy.", "The hull is built from a list of measured and predicted phases of these elements, in the same method. Most of those were relaxed by a learned potential and then loosely by DFT, which in a few left the potential's cell as it was.", "Without spin–orbit coupling, which lowers free atoms of Tl, Pb, Bi and Po, the cohesive energy is too high.", "The states at the Fermi level are averaged over about 0.1 eV.", "Our list of phases has no other structure of this formula, so none was compared.", "Actinium has no stable isotope, so this crystal is radioactive."], "values": {"formation_energy_eV_per_atom": -1.505, "energy_above_hull_meV_per_atom": 4, "cohesive_energy_eV_per_atom": 4.13, "band_gap_eV": 0.0, "states_at_fermi_level_per_eV_per_atom": 0.34, "unenhanced_sommerfeld_coefficient_mJ_per_K2_per_mol_of_atoms": 0.8, "density_g_per_cm3": 7.0, "volume_Å3_per_atom": 43.49, "magnetic_order": "none", "formation_energy_with_spin_orbit_eV_per_atom": -1.485, "band_gap_with_spin_orbit_eV": 0.0, "states_at_fermi_level_with_spin_orbit_per_eV_per_atom": 0.34, "dimensions_of_bonding": 2, "is_polar": false, "nearest_neighbours_Å": {"Bi–Ac": 3.34, "Ac–I": 3.42}, "neighbours": {"Bi": "6 Ac at 3.34 Å [octahedron]", "Ac": "3 Bi at 3.34 Å and 3 I at 3.42 Å", "I": "3 Ac at 3.42 Å"}, "lowest_mixture_of_other_formulas": [{"formula": "Ac6Bi5I", "space_group": "C2/m", "share_of_atoms": 0.48, "formation_energy_eV_per_atom": -1.297, "structure_is_from": "Alexandria"}, {"formula": "AcI3", "space_group": "P6_3/m", "share_of_atoms": 0.4, "formation_energy_eV_per_atom": -1.845, "structure_is_by_analogy": true}, {"formula": "AcI", "space_group": "P6_3/mmc", "share_of_atoms": 0.12, "formation_energy_eV_per_atom": -1.236, "structure_is_by_analogy": true}], "energy_above_that_mixture_meV_per_atom": 4}, "structure": {"cell": {"a": 4.763, "c": 33.2}, "sites": [["Bi", "3a", 0, 0, 0], ["Ac", "6c", 0, 0, 0.3902], ["I", "6c", 0, 0, 0.2151]], "relaxed_in": "r²SCAN+rVV10", "before_relaxation": {"source": "a calculated one from the Alexandria database", "space_group": "R-3m", "cell": {"a": 4.802, "c": 35.256}, "sites": [["Bi", "3a", 0, 0, 0], ["Ac", "6c", 0, 0, 0.387], ["I", "6c", 0, 0, 0.2219]]}}, "notes_on_the_results": {"notes": ["DFT reaches this structure both by itself and after a learned potential has taken the relaxation's first steps. No distortion of lower symmetry was looked for, except any that an order of spins or orbitals brings, so the crystal may be unstable against one.", "Through its 3 I, Ac shares corners with 6 Ac (Ac–I–Ac 88°). That count leaves out Bi.", "The strongest bonds, judged by their lengths, form layers, and the shortest contact between those is I–I at 4.23 Å.", "The formation energy is relative to rhombohedral Bi, fcc Ac and solid I₂.", "No lower state came from starting with parallel spins. The first, coarse run had moments, which died in the relaxation."]}, "run_times": {"relaxation_and_ground_state": ["The learned potential PET-MAD, first guess at the structure, which DFT may not use (5 atoms): 10 s on 4 vCPUs (AMD EPYC).", "Our DFT code, r²SCAN+rVV10 single point, 5 runs (5 atoms): from 23 s (200 k-points, light settings) to 85 s (200 k-points, spin-polarised, light settings) on 4 vCPUs (Intel Xeon), summing to 4.7 min.", "Our DFT code, r²SCAN+rVV10 relaxation, 3 runs (5 atoms): from 42 s (512 k-points, 3 steps) to 2.8 min (242 k-points, spin-polarised, 9 steps) on 16 vCPUs (Intel Xeon), summing to 4.5 min.", "Our DFT code, r²SCAN+rVV10 relaxation (5 atoms, 100 k-points, 4 steps): 99 s on 4 vCPUs (Intel Xeon).", "Our DFT code, r²SCAN+rVV10 single point with band energies (5 atoms, 256 k-points, bands at 104 k-points): 72 s on 4 vCPUs (Intel Xeon).", "Our DFT code, r²SCAN+rVV10 single point with density of states (5 atoms, 100 k-points, 800-point k-mesh for the density of states): 73 s on 4 vCPUs (Intel Xeon).", "Our DFT code, r²SCAN+rVV10+SOC single point with density of states (5 atoms, 100 k-points, 800-point k-mesh for the density of states): 80 s on 16 vCPUs (Intel Xeon).", "Together these used 2.1 vCPU-hours."]}}